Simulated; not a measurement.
{"formula": "AuSc6S4", "space_group": "Cmcm", "property": "band gap", "method": {"name": "HSE06, without phonons or spin–orbit coupling", "program": "dft", "known_error": "In our tests HSE06 closed several narrow gaps, of up to 0.3 eV, and an optical one of 0.75 eV. A zero can also be false where the real crystal has a lower symmetry."}, "notes": ["The calculation keeps the crystal's symmetry, so it could miss a gap that needs orbitals or charges to order, or atoms to pair."], "values": {"band_gap_eV": 0.0, "band_gap_with_spin_orbit_eV": null}, "structure": {"cell": {"a": 3.652, "b": 12.114, "c": 18.816}, "sites": [["Au", "4c", 0, 0.1647, 0.25], ["Sc", "4a", 0, 0, 0], ["Sc", "4c", 0, 0.8396, 0.25], ["Sc", "8f", 0, 0.2732, 0.0872], ["Sc", "8f", 0, 0.4509, 0.6639], ["S", "8f", 0, 0.0885, 0.6233], ["S", "8f", 0, 0.3607, 0.5403]], "relaxed_in": "r²SCAN", "starting_structure": "a calculated one from the Alexandria database"}, "ground_state": {"method": "r²SCAN", "program": "dft", "energy_above_hull_meV_per_atom": 0, "band_gap_eV": 0.0, "band_gap_with_spin_orbit_eV": 0.0, "magnetic_order": "none"}, "notes_on_the_results": {"notes": ["HSE06 with spin–orbit coupling wasn't run, since so plain a metal would have no gap with it either."]}, "run_times": {"this_property": ["HSE06 single point with band energies (22 atoms, 54 k-points, bands at 13 k-points): 90 s on 32 vCPUs (Intel Xeon)."]}}